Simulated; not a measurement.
{"formula": "Y5AgSn3", "space_group": "P6_3/mcm", "property": "electric field gradients and quadrupole couplings", "method": {"name": "r²SCAN", "program": "dft", "known_error": "These runs use the DFT code's usual PAW data, as the ground state did."}, "notes": ["The gradients are for atoms at rest. Vzz is the tensor's principal value of largest size. A site's number counts its element's sites in the structure's order.", "Spin–orbit coupling is left out, which can move the gradients at and beside Sn. In our tests it moved some heavy elements' by next to nothing, and Bi's in Bi₂Se₃ by over half.", "The gradients are those of the magnetic state, whose order, uneven filling of the orbitals or slight distortion can give a site a gradient or an asymmetry that the structure's symmetry forbids. Where it makes a site's atoms differ, the largest is given."], "caution": "Some of these results are doubtful; see the notes after them.", "values": {"sites": {"Y1": {"Vzz_1e21_V_per_m2": 1.04, "asymmetry": 0.0}, "Y2": {"Vzz_1e21_V_per_m2": 3.4, "asymmetry": 0.53}, "Ag": {"Vzz_1e21_V_per_m2": -5.05, "asymmetry": 0.0, "Vzz_axis": "along c (towards a neighbouring Ag)"}, "Sn": {"Vzz_1e21_V_per_m2": 8.99, "asymmetry": 0.09}}}, "structure": {"cell": {"a": 9.177, "c": 6.637}, "sites": [["Y", "4d", "1/3", "2/3", 0], ["Y", "6g", 0.2717, 0, 0.25], ["Ag", "2b", 0, 0, 0], ["Sn", "6g", 0.6173, 0, 0.25]], "relaxed_in": "r²SCAN", "starting_structure": "a guess, made by putting other elements into another crystal's structure, and relaxing or resizing it with learned potentials"}, "ground_state": {"method": "r²SCAN", "program": "dft", "energy_above_hull_meV_per_atom": 18, "magnetic_order": "ferromagnetic", "kind_of_order_is_decided_in_this_method": false}, "notes_on_the_results": {"notes": ["By Löwdin's projections in the DFT code, Ag's d orbitals hold 9.78 electrons, and dxy + dx²−y² − (dxz + dyz)/2 − dz² is 0.00, with z along the axis of Vzz. These counts move charge from anions to cations, so they compare only between sites with like neighbours, and to about 0.03 electron. A positive imbalance makes Vzz more positive, but uneven p orbitals, which aren't counted, often outweigh it.", "At Y1, Y2 and Sn, a coarser mesh of k-points may change the gradient by up to a quarter, or by 0.04 × 10²¹ V/m² where it is small.", "The remaining notes are on the crystal's structure and ground state.", "The magnetic order is undecided, since the lowest states are too close to rank with confidence. DFT often gives a metal weak moments that the real one lacks, so this one's may not be real."]}, "run_times": {"this_property": ["r²SCAN single point with electric field gradients (18 atoms, 490 k-points, spin-polarised): 94 s on 16 vCPUs (Intel Xeon).", "r²SCAN single point with electric field gradients on a coarser k-mesh as a check (18 atoms, 288 k-points, spin-polarised): 5.3 min on 4 vCPUs (Intel Xeon).", "r²SCAN single point, 2 runs (18 atoms, 288 k-points, spin-polarised): 98 s to 1.7 min each on 16 vCPUs (AMD EPYC).", "Together these used 99 vCPU-minutes."]}}